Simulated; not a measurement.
{"formula": "Ca4Ni4Ge3", "space_group": "Cmcm", "property": "electric field gradients and quadrupole couplings", "method": {"name": "r²SCAN", "program": "our DFT code", "known_error": "In our tests on 74 crystals, 83 quadrupole couplings of various elements lay typically 10% from the measured ones, and within 25% four times in five, though small ones can be far off."}, "notes": ["The gradients are for atoms at rest. Vzz is the tensor's principal value of largest size. A coupling is the size of eQVzz/h, for the isotope's tabulated quadrupole moment Q (Stone, IAEA, INDC(NDS)-0833, 2021). A site's number counts its element's sites in the structure's order."], "caution": "Some of these results are doubtful; see the notes after them.", "values": {"sites": {"Ca1": {"Vzz_1e21_V_per_m2": -3.68, "asymmetry": 0.55, "Vzz_axis": "towards a neighbouring Ni", "isotope": "43Ca", "quadrupole_coupling_size_MHz": 3.63, "highest_NQR_line_MHz": 0.753}, "Ca2": {"Vzz_1e21_V_per_m2": 0.74, "asymmetry": 0.13, "Vzz_axis": "along c (towards a neighbouring Ge)", "isotope": "43Ca", "quadrupole_coupling_size_MHz": 0.728, "highest_NQR_line_MHz": 0.156}, "Ca3": {"Vzz_1e21_V_per_m2": -3.08, "asymmetry": 0.48, "Vzz_axis": "at 19° to its shortest bond (to Ni)", "isotope": "43Ca", "quadrupole_coupling_size_MHz": 3.03, "highest_NQR_line_MHz": 0.635}, "Ni1": {"Vzz_1e21_V_per_m2": -4.38, "asymmetry": 0.97, "isotope": "61Ni", "quadrupole_coupling_size_MHz": 17.2, "highest_NQR_line_MHz": 9.84}, "Ni2": {"Vzz_1e21_V_per_m2": 3.5, "asymmetry": 0.32, "isotope": "61Ni", "quadrupole_coupling_size_MHz": 13.7, "highest_NQR_line_MHz": 6.97}, "Ge1": {"Vzz_1e21_V_per_m2": 0.78, "asymmetry": 0.8, "isotope": "73Ge", "quadrupole_coupling_size_MHz": 3.72, "highest_NQR_line_MHz": 0.587}, "Ge2": {"Vzz_1e21_V_per_m2": 10.8, "asymmetry": 0.16, "isotope": "73Ge", "quadrupole_coupling_size_MHz": 51.0, "highest_NQR_line_MHz": 8.47}}}, "structure": {"cell": {"a": 4.151, "b": 10.354, "c": 19.668}, "sites": [["Ca", "4a", 0, 0, 0], ["Ca", "4c", 0, 0.2697, 0.25], ["Ca", "8f", 0, 0.4427, 0.6501], ["Ni", "8f", 0, 0.1556, 0.6426], ["Ni", "8f", 0, 0.2715, 0.5338], ["Ge", "4c", 0, 0.9669, 0.25], ["Ge", "8f", 0, 0.2846, 0.0869]], "relaxed_in": "r²SCAN", "starting_structure": "a calculated one from the Materials Project"}, "ground_state": {"method": "r²SCAN", "program": "our DFT code", "energy_above_hull_meV_per_atom": 0, "magnetic_order": "none"}, "notes_on_the_results": {"notes": ["The gradient at Ni1 and Ni2 is less sure than the known error says. In our repeats of gradients over 0.3 × 10²¹ V/m² that passed our other checks, our DFT code's and VASP's sizes differed by over a quarter at 17 of 48 sites of Ni and 12 of 44 of Ir, against 4% of all others.", "At Ni1, Ni2, Ge1 and Ge2, a coarser mesh of k-points may change the gradient by up to a quarter, or by 0.04 × 10²¹ V/m² where it is small.", "Where the asymmetry is near 1, Vzz's sign and axis say little."]}, "run_times": {"this_property": ["Our DFT code, r²SCAN single point with electric field gradients, 2 runs (22 atoms): 33 s (216 k-points) and 62 s (432 k-points) on 16 vCPUs (AMD EPYC)."]}}